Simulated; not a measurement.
{"property": "core-level binding energies and their shifts (XPS)", "surface": "bare Ir(111)", "species": "CF2 (difluorocarbene), adsorbed whole. Its C is bonded to 2 Ir of the surface.", "structure_from": "r²SCAN+rVV10 in our DFT code relaxed it, after a search with a learned potential. It's the lowest structure found in which the adsorbate stays whole, and its reactions, which may lead lower, weren't searched for. In that functional it lies at -2.96 eV from the clean slab and the free adsorbate.", "series": ["Core levels after adsorption of CFx on bare Ir(111), changing the number of F", "Core levels after adsorption of CF2 on the close-packed faces of bare metals, changing the metal"], "slab": "The slab was cut from the bulk crystal, with 4 atomic layers. The lowest 2 are held at the bulk's places. Here its cell has 64 Ir, C and 2 F in all, on 1.02 nm², which makes 0.98 of the added species per nm².", "definition": "A binding energy is the energy that takes one electron out of that atom's core shell, with the other electrons relaxed and the nuclei held, as in the main line of an X-ray photoelectron spectrum (XPS). It counts from the Fermi level. For a shift from a gas, the clean face's work function is added. A shift is this line less the other, so that a positive one is a higher binding energy. Its initial-state part is the change in the depth of the shell's Kohn–Sham level without a hole, and its final-state part is the rest, which is negative where the hole is better screened. Satellites, multiplets and vibrations are left out.", "method": "Plane-wave PAW DFT in VASP 6.6.1, in r²SCAN, RPBE and PBEsol, all on that one structure, with a cutoff of 450 eV, real-space projectors, Gaussian smearing of 0.15 eV, a shifted 3×3 mesh, and the Coulomb kernel cut off across the vacuum. The PAW files are Ir, C and F. Each energy is the difference of two self-consistent total energies, with and without the hole (ΔSCF). The hole is spherical and has no spin, and the rest of the core is frozen. The runs have no spin. The electron goes to the Fermi level. Our own classical correction, for a charge and its mirror image with the calculated dipole, takes out the repulsion of the hole's periodic images. Charges are Bader's, from critic2, and count the hole's own. They're only a rough guide to a shift, since a hole makes its atom's basin swell, and the border between two atoms of one element moves easily. So a species' gain of Bader electrons overstates what the hole draws from the slab, most of all where its atom is bonded to the surface. A bond here is a distance within about 0.4 Å of the sum of two covalent radii.", "scale": "The calculation gives only differences, so each functional is made to match one measured line of each element, which no shift depends on: C 1s at 290.84 eV in CH4 gas (as given by Wang and Chong, 2025); F 1s at 694.31 eV in HF gas (as given by Beach, 1985); Ir 4f7/2 at 60.8 eV from the Fermi level in iridium (as given by the X-Ray Data Booklet).", "known_errors": "Our lab check was on faces of metals, clean and with atoms or small molecules. r²SCAN missed 19 measured shifts of the substrate's own top atoms by 0.07 eV on average, or 20% of their mean size (RPBE by 0.06 eV and PBEsol by 0.06 eV), and by 0.1 at most, and had the right sign in 15 of the 15 of 0.2 eV or more. It missed 34 binding energies by 0.20 eV on average, or 0.05% (RPBE by 0.26 eV and PBEsol by 0.27 eV), and by 0.7 at most. In a change of those from one species or surface to another it missed by 0.29 eV, or 23% of the changes' mean size. That met our own marks. It had no case like this one, with such a species on this sort of substrate, so these values' errors may be larger. On the molecules by which we chose the PAW files, r²SCAN's shifts differed on average from those of all-electron PySCF, whose whole core relaxes, by 0.05 eV for C (1%; 10 molecules; 0.03 eV in the final-state part alone) and 0.03 eV for F (3%; 8 molecules; 0.01 eV in the final-state part alone). No all-electron calculation has tested the frozen core of Ir. In tests on Al, Cu or Ru, a line moved by 0.02 eV on average and 0.07 at most with the holes twice as far apart, at the same coverage (6 holes, in PBEsol); by 0.01 eV on average and 0.02 at most with a finer k-mesh (6 holes, in PBEsol); by 0.04 eV on average and 0.14 at most with a cutoff of 600 eV and exact projectors (6 holes, in r²SCAN). At the top of a tall species the holes' distance moved one by 0.11 eV. No thicker slab of a metal was tested. No shift of a surface species from a free molecule was checked against measurements, and such a one also has the error of the face's vacuum level. The lines are for this coverage, and include the field of the species in the other cells. In three PBEsol tests outside metals, a quarter of the coverage moved a line by 0.14 to 0.37 eV, or 14 to 27% of the species' change to the vacuum level. A line also depends on its structure: bonds 0.02 Å shorter moved one molecule's Hf 4f by 0.22 eV.", "substrate": {"about": "Its own lines are of a hole in a supercell of 64 atoms of the bulk crystal, at the slab's calculated lattice. The scales' crystals have lattices of their own, so even a pure metal's line can differ a little from the one that sets its scale.", "binding_energy_eV": {"Ir 4f7/2": {"r²SCAN": 60.81, "RPBE": 60.81, "PBEsol": 60.81}}, "clean_face's_work_function_eV": {"r²SCAN": 5.56, "RPBE": 5.35, "PBEsol": 5.64}, "work_function_with_the_species_in_r²SCAN_eV": 5.76}, "lines": [{"line": "C 1s", "atom": "C1", "which_is": "C in CF2, bonded to 2 F, and to 2 Ir of the surface", "atoms_like_it_with_itself": 1, "bond_lengths_ang": {"F": [1.35, 1.36], "surface Ir": [2.06, 2.06]}, "height_over_the_clean_face's_outermost_heavy_atom_ang": 1.7, "binding_energy_eV": {"r²SCAN": 287.11, "RPBE": 287.1, "PBEsol": 287.29}, "shifts": [{"from": "free CF2's C bonded to 2 F", "eV": {"r²SCAN": -5.52, "RPBE": -5.42, "PBEsol": -5.19}, "initial-state_part_in_r²SCAN_eV": 0.18, "final-state_part_in_r²SCAN_eV": -5.7}], "in_r²SCAN": {"bader_charge_without_and_with_the_hole_e": [1.01, 0.32], "species'_gain_of_bader_electrons_with_the_hole": 1.09, "correction_for_the_hole's_images_already_included_eV": 0.0}}, {"line": "F 1s", "atom": "F2", "which_is": "F in CF2, bonded to C", "atoms_like_it_with_itself": 2, "bond_lengths_ang": {"C": [1.36]}, "height_over_the_clean_face's_outermost_heavy_atom_ang": 2.5, "binding_energy_eV": {"r²SCAN": 685.32, "RPBE": 685.35, "PBEsol": 685.4}, "shifts": [{"from": "free CF2's F bonded to C", "eV": {"r²SCAN": -4.61, "RPBE": -4.65, "PBEsol": -4.49}, "initial-state_part_in_r²SCAN_eV": -1.0, "final-state_part_in_r²SCAN_eV": -3.61}], "in_r²SCAN": {"bader_charge_without_and_with_the_hole_e": [-0.66, 0.01], "species'_gain_of_bader_electrons_with_the_hole": 0.64, "correction_for_the_hole's_images_already_included_eV": -0.04}}, {"line": "Ir 4f7/2", "atom": "Ir3", "which_is": "surface Ir bonded to 9 Ir, and to C of the species", "atoms_like_it_with_itself": 2, "bond_lengths_ang": {"Ir": "2.70 to 2.79", "species C": [2.06]}, "height_over_the_clean_face's_outermost_heavy_atom_ang": 0.1, "binding_energy_eV": {"r²SCAN": 60.5, "RPBE": 60.5, "PBEsol": 60.5}, "shifts": [{"from": "the substrate's own line", "eV": {"r²SCAN": -0.3, "RPBE": -0.3, "PBEsol": -0.3}, "initial-state_part_in_r²SCAN_eV": -0.43, "final-state_part_in_r²SCAN_eV": 0.13}], "in_r²SCAN": {"bader_charge_without_and_with_the_hole_e": [0.04, -0.12], "correction_for_the_hole's_images_already_included_eV": 0.0}}], "agreement_of_the_functionals": {"shifts_whose_sign_they_agree_on": 3, "shifts_whose_sign_they_disagree_on": 0, "their_mean_span": "0.17 eV, or 5% of the shifts' mean size"}, "clean_face's_top_atoms'_binding_energies_in_r²SCAN_eV": ["Ir bonded to 9 Ir, 0.0 Å deep: 60.34", "Ir bonded to 12 Ir, 2.2 Å deep: 60.96"], "structure": {"about": "In Å, with z along the outward normal. The atoms with lines are numbered, and the rest of the species and the slab's nearest atoms follow.", "cell_ang": [[10.844, 0.0, 0.0], [-5.422, 9.391, 0.0], [0.0, 0.0, 20.0]], "atoms": ["C1 0.00 0.00 0.00", "F2 0.93 0.54 0.83", "Ir3 -0.69 1.16 -1.55", "F -0.92 -0.53 0.84", "Ir 0.66 -1.18 -1.55", "Ir -2.03 3.50 -1.68", "Ir 0.66 3.52 -1.68", "Ir -3.41 1.17 -1.69", "Ir 2.07 1.20 -1.70", "Ir -0.69 -0.40 -3.84", "Ir 0.66 1.94 -3.85", "Ir -2.11 -1.21 -1.70", "Ir -2.05 1.94 -3.86"]}, "run_times": ["the ground state of a slab in VASP, in PBEsol and then RPBE and then r²SCAN (67 atoms): 1,413 s on 16 vCPUs (AMD EPYC).", "a core hole of a slab in VASP, in PBEsol and then RPBE and then r²SCAN, 3 runs (67 atoms): 1,432 to 1,593 s each on 16 vCPUs (AMD EPYC, Intel Xeon)."]}